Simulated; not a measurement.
{"formula": "Ba3Pt2Sb4", "space_group": "C2/m", "property": "relaxed structure and formation energy", "method": {"name": "r²SCAN+rVV10", "program": "our DFT code"}, "notes": ["DFT took every step of the relaxation. No distortion of lower symmetry was looked for, except any that an order of spins or orbitals brings, so the crystal may be unstable against one.", "The values with spin–orbit coupling rest on a further run, with no atom moved. All the others leave it out. In our tests on six compounds, our DFT code and VASP differed by 0.01 eV per atom on average in the coupling's effect on the formation energy.", "The hull is built from a list of measured and predicted phases of these elements, in the same method. Most of those were relaxed by a learned potential and then loosely by DFT, which in a few left the potential's cell as it was.", "In our tests the cohesive energies of 22 transition metals missed by 0.4 eV per atom on average, and a compound carries its elements' errors in proportion.", "The states at the Fermi level are averaged over about 0.1 eV.", "A label such as Ba1 counts that element's sites, in the structure's order.", "The formation energy is relative to bcc Ba, fcc Pt and rhombohedral Sb.", "Our list of phases has no other structure of this formula, so none was compared."], "caution": "Some of these results are doubtful; see the notes after them.", "structure": {"cell": {"a": 12.621, "b": 4.75, "c": 9.401, "beta": 97.23}, "sites": [["Ba", "2a", 0, 0, 0], ["Ba", "4i", 0.3357, 0, 0.3398], ["Pt", "4i", 0.3835, 0, 0.7019], ["Sb", "4i", 0.0524, 0, 0.3684], ["Sb", "4i", 0.2945, 0, 0.9361]], "relaxed_in": "r²SCAN+rVV10", "before_relaxation": {"source": "a calculated one from the Alexandria database", "space_group": "C2/m", "cell": {"a": 12.737, "b": 4.833, "c": 9.508, "beta": 96.77}, "sites": [["Ba", "2a", 0, 0, 0], ["Ba", "4i", 0.3372, 0, 0.3397], ["Pt", "4i", 0.3858, 0, 0.702], ["Sb", "4i", 0.0538, 0, 0.3681], ["Sb", "4i", 0.2899, 0, 0.9321]]}}, "values": {"formation_energy_eV_per_atom": -1.03, "energy_above_hull_meV_per_atom": 23, "cohesive_energy_eV_per_atom": 4.38, "band_gap_eV": 0.0, "states_at_fermi_level_per_eV_per_atom": 0.27, "unenhanced_sommerfeld_coefficient_mJ_per_K2_per_mol_of_atoms": 0.64, "density_g_per_cm3": 7.66, "volume_Å3_per_atom": 31.06, "magnetic_order": "none", "formation_energy_with_spin_orbit_eV_per_atom": -1.012, "band_gap_with_spin_orbit_eV": 0.0, "states_at_fermi_level_with_spin_orbit_per_eV_per_atom": 0.26, "dimensions_of_bonding": 3, "is_polar": false, "nearest_neighbours_Å": {"Pt–Sb": 2.59, "Ba–Pt": 3.38, "Ba–Sb": 3.44}, "neighbours": {"Ba1": "8 Sb (2 at 3.44, 4 at 3.51 and 2 at 3.84 Å) and 4 Pt at 3.82 Å", "Ba2": "4 Pt (1 at 3.38, 1 at 3.61 and 2 at 3.63 Å) and 8 Sb at 3.61 to 3.77 Å", "Pt": "3 Sb (1 at 2.59 and 2 at 2.62 Å) and 6 Ba at 3.38 to 3.82 Å", "Sb1": "2 Pt at 2.62 Å (130° apart), 1 Sb at 2.95 Å and 6 Ba at 3.44 to 3.77 Å", "Sb2": "1 Pt at 2.59 Å, 2 Sb at 2.95 Å and 6 Ba at 3.51 to 3.84 Å"}, "lowest_mixture_of_other_formulas": [{"formula": "BaPtSb2", "space_group": "Cmcm", "share_of_atoms": 0.533, "formation_energy_eV_per_atom": -0.946, "structure_is_by_analogy": true}, {"formula": "BaPtSb", "space_group": "P-6m2", "share_of_atoms": 0.267, "formation_energy_eV_per_atom": -1.071, "structure_is_from": "the Materials Project"}, {"formula": "Ba5Sb4", "space_group": "Cmce", "share_of_atoms": 0.2, "formation_energy_eV_per_atom": -1.316, "structure_is_from": "the Materials Project"}], "energy_above_that_mixture_meV_per_atom": 23, "lower_form_from_a_second_start": {"space_group": "C2/m", "cell": {"a": 12.804, "b": 4.767, "c": 9.269, "beta": 97.03}, "sites": [["Ba", "2a", 0, 0, 0], ["Ba", "4i", 0.3446, 0, 0.3404], ["Pt", "4i", 0.4062, 0, 0.724], ["Sb", "4i", 0.0749, 0, 0.3861], ["Sb", "4i", 0.2739, 0, 0.9142]]}}, "notes_on_the_results": {"notes": ["Started from a learned potential's guess instead, DFT relaxes the crystal into another form, with space group C2/m and 31.20 Å³ per atom, which is 4 meV per atom lower.", "Neighbours in that form: Ba1 has 8 Sb (2 at 3.59, 2 at 3.69 and 4 at 3.76 Å) and 4 Pt at 3.59 Å. Ba2 has 4 Pt (1 at 3.32, 1 at 3.55 and 2 at 3.98 Å) and 8 Sb at 3.53 to 3.94 Å. Pt has 3 Sb (1 at 2.59 and 2 at 2.62 Å) and 6 Ba at 3.32 to 3.98 Å. Sb1 has 2 Pt at 2.62 Å (131° apart), 1 Sb at 3.02 Å and 6 Ba at 3.53 to 3.78 Å. Sb2 has 1 Pt at 2.59 Å, 2 Sb at 2.97 Å and 6 Ba at 3.56 to 3.94 Å.", "The other values and the later notes are of the crystal, and not of that form.", "No moments survive from a start with parallel spins.", "It has no gap, as the valence and conduction bands overlap, by at least 0.69 eV.", "With spin–orbit coupling it has no gap, as the valence and conduction bands overlap by at least 0.66 eV. Without it there is none, as they overlap by at least 0.69 eV. The two overlaps come from different k-points, so a change in them needn't all be the coupling's."], "on_the_method": {"known_error": "On compounds with a large volume per atom in our tests, it missed measured formation enthalpies by 0.06 eV per atom and volumes by 1.7% on average. Its competing phases and elements may have used any of our builds. Put on one zero, their energies agreed within 0.13 meV per atom in nine of ten, but about one magnetic run in fifty ended in another state."}}, "run_times": {"relaxation_and_ground_state": ["The learned potential PET-MAD, first guess at the structure, which DFT may not use (9 atoms): 12 s on 4 vCPUs (AMD EPYC).", "Our DFT code, r²SCAN+rVV10 single point, 4 runs (9 atoms): from 13 s (30 k-points, spin-polarised) to 14 s (120 k-points, light settings) on 4 vCPUs (AMD EPYC), summing to 54 s.", "Our DFT code, r²SCAN+rVV10 single point, 4 runs (9 atoms): from 9 s (120 k-points, spin-polarised, light settings) to 15 s (384 k-points) on 16 vCPUs (AMD EPYC), summing to 48 s.", "Our DFT code, r²SCAN+rVV10 relaxation, 4 runs (9 atoms): from 10 s (60 k-points, 6 steps) to 40 s (384 k-points, 6 steps) on 16 vCPUs (AMD EPYC), summing to 85 s.", "Our DFT code, r²SCAN+rVV10 single point with band energies, 3 runs (9 atoms, 192 k-points): from 6 s (bands at 10 k-points) to 17 s (bands at 236 k-points) on 16 vCPUs (AMD EPYC), summing to 32 s.", "Our DFT code, r²SCAN+rVV10 single point with density of states (9 atoms, 81 k-points, 648-point k-mesh for the density of states): 13 s on 16 vCPUs (AMD EPYC).", "Our DFT code, r²SCAN+rVV10+SOC single point with density of states (9 atoms, 81 k-points, 648-point k-mesh for the density of states): 51 s on 16 vCPUs (AMD EPYC).", "Our DFT code, r²SCAN+rVV10+SOC single point with band energies (9 atoms, 81 k-points, bands at 13 k-points): 17 s on 16 vCPUs (AMD EPYC).", "Together these used 70 vCPU-minutes."]}}